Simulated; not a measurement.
{"formula": "K4Y3US8", "space_group": "R-3m", "property": "effective masses", "method": {"name": "r²SCAN+rVV10 without spin–orbit coupling or phonons, as the bare bands' conductivity masses, averaged over each edge's carriers at 300 K", "program": "The DFT code and BoltzTraP2 26.3.1", "known_error": "We have no test on magnets or on bands as narrow as its holes', whose masses depend strongly on the functional, and whose real carriers often hop as small polarons."}, "notes": ["A carrier's mass is the harmonic mean over directions.", "The distance to the next band is the least at one k-point, among the states within 0.1 eV of the edge.", "The masses are averaged over magnetic domains.", "The moments are held in their order, which a real crystal may have lost at 300 K. Another order, even of nearly the same energy, can halve or double a heavy mass.", "Values are capped at 50 mₑ. A heavier mass is only rough, and the interpolation's noise can make it far too light.", "The calculated cell is nearly 8 copies of a smaller one. That folds the bands, so the next band can be the same one, brought from another wavevector.", "In reality an actinide's 5f bands are much changed by spin–orbit coupling and by correlation, which are left out, so the figures for any edge that is made of them are only a rough guide.", "The remaining notes are on the crystal's structure and ground state.", "A partly filled 5f shell has several states in r²SCAN, and a calculation can end in one that is up to 0.1 eV per atom above the lowest, with another gap and another ranking of the magnetic orders.", "The ground state's moments on uranium are the spins alone, without the orbital moments that spin–orbit coupling brings. The real moments on uranium, and their order, may be quite different, or they may vanish.", "r²SCAN puts the filled 5f levels of uranium too high and the empty ones too low, so the real gap may be much wider than r²SCAN's.", "r²SCAN+rVV10 can choose the wrong magnetic order, or give one to a crystal that really has none."], "caution": "Some of these results are doubtful; see the notes after them.", "values": {"electron_mass_mₑ": 0.61, "electron_masses_by_direction_mₑ": {"in the ab plane": 0.55, "along c": 0.79}, "electron_density_of_states_mass_mₑ": 1.2, "effective_density_of_conduction_states_at_300_K_per_cm3": 3.1e+19, "distance_to_the_next_conduction_band_of_its_spin_eV": 0.0, "hole_mass_mₑ": 33, "hole_masses_by_direction_mₑ": {"in the ab plane": 24, "along c": "over 50"}, "hole_density_of_states_mass_mₑ": 15, "effective_density_of_valence_states_at_300_K_per_cm3": 1.5e+21, "distance_to_the_next_valence_band_of_its_spin_eV": 0.0}, "structure": {"cell": {"a": 8.119, "c": 21.81}, "sites": [["K", "3a", 0, 0, 0], ["K", "9e", 0.5, 0, 0], ["Y", "9d", 0.5, 0, 0.5], ["U", "3b", 0, 0, 0.5], ["S", "6c", 0, 0, 0.2347], ["S", "18h", 0.1637, 0.8363, 0.0979]], "relaxed_in": "r²SCAN+rVV10", "starting_structure": "a calculated one from the Alexandria database"}, "ground_state": {"method": "r²SCAN+rVV10", "program": "dft", "energy_above_hull_meV_per_atom": 6, "magnetic_order": "antiferromagnetic"}, "notes_on_the_results": {"notes": ["Two bands of one spin meet at the conduction bottom, to within 5 meV.", "Holes: 24.1 mₑ in the ab plane and 120 along c, with a harmonic mean of 32.8. Their density-of-states mass, with all bands and valleys, is 15.1 mₑ. At the edge's own wavevector, the next band of its spin lies 0.03 eV lower. Among the states within 0.1 eV of the edge, that vertical distance falls to zero.", "The gap of these bands, 0.23 eV, is well under HSE06's, 1.06, so their edges may be other states than the real ones, or have other shapes.", "The remaining notes are on the crystal's structure and ground state.", "The ground state's band edges weren't searched for again with spin–orbit coupling, so its gap with that may be too wide."]}, "run_times": {"this_property": ["r²SCAN+rVV10 single point with band energies, 7 runs (32 atoms, 432 k-points, spin-polarised): from 9.4 min (bands at 1 k-point) to 28 min (bands at 320 k-points) on 16 vCPUs, summing to 2.0 h.", "BoltzTraP2, band interpolation and Boltzmann transport (32 atoms, 16 bands, 635 irreducible k-points): 9 s on 4 vCPUs (AMD EPYC).", "Together these used 32 vCPU-hours."]}}